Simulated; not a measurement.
{"formula": "EuThSi2O7", "space_group": "C2", "property": "relaxed structure and formation energy", "method": {"name": "r²SCAN", "program": "our DFT code", "known_error": "On oxides and halides in our tests, it missed measured formation enthalpies by 0.07 eV per atom and volumes by 1% on average. Its competing phases and elements may have used any of our builds. Put on one zero, their energies agreed within 0.13 meV per atom in nine of ten, but about one magnetic run in fifty ended in another state."}, "notes": ["A learned potential took the relaxation's first steps, and DFT finished it. No distortion of lower symmetry was looked for, except any that an order of spins or orbitals brings, so the crystal may be unstable against one.", "The values with spin–orbit coupling rest on a further run, with no atom moved and the spins started along c. All the others leave it out. In our tests on ThN and ThTe, the coupling raised the formation energy by 0.01 eV per atom in our DFT code, but by 0.06 and 0.03 in VASP.", "The hull is built from a list of measured and predicted phases of these elements, in the same method. Most of those were relaxed by a learned potential and then loosely by DFT, which in a few left the potential's cell as it was.", "In our tests the cohesive energies of Th to Cm missed by up to 1 eV per atom.", "A label such as O1 counts that element's sites, in the structure's order.", "Our list of phases has no other structure of this formula, so none was compared.", "r²SCAN can make the volume of a compound of divalent Eu 5% too small.", "Thorium has no stable isotope, so this crystal is radioactive.", "With spin–orbit coupling a gap in r²SCAN is usually too narrow, so it needn't be nearer the real one than the gap without.", "r²SCAN can choose the wrong magnetic order, or give one to a crystal that really has none."], "caution": "Some of these results are doubtful; see the notes after them.", "structure": {"cell": {"a": 7.221, "b": 9.359, "c": 4.803, "beta": 100.77}, "sites": [["Eu", "2a", 0, 0, 0], ["Th", "2a", 0, 0.6056, 0], ["Si", "4c", 0.2097, 0.2906, 0.4221], ["O", "2b", 0, 0.2607, 0.5], ["O", "4c", 0.1371, 0.7935, 0.2843], ["O", "4c", 0.2085, 0.4384, 0.2425], ["O", "4c", 0.2452, 0.6544, 0.7669]], "relaxed_in": "r²SCAN", "before_relaxation": {"source": "a calculated one from the Alexandria database", "space_group": "C2", "cell": {"a": 7.259, "b": 9.44, "c": 4.858, "beta": 101.08}, "sites": [["Eu", "2a", 0, 0, 0], ["Th", "2a", 0, 0.6092, 0], ["Si", "4c", 0.2087, 0.2925, 0.4193], ["O", "2b", 0, 0.2611, 0.5], ["O", "4c", 0.1359, 0.795, 0.2872], ["O", "4c", 0.2053, 0.4412, 0.2412], ["O", "4c", 0.247, 0.657, 0.7724]]}}, "values": {"formation_energy_eV_per_atom": -3.382, "energy_above_hull_meV_per_atom": 52, "cohesive_energy_eV_per_atom": 6.78, "band_gap_eV": 0.52, "gap_is_direct": false, "least_direct_gap_eV": 0.54, "density_g_per_cm3": 5.75, "volume_Å3_per_atom": 14.49, "magnetic_order": "ferromagnetic", "kind_of_order_is_decided_in_this_method": false, "net_moment_μB_per_formula_unit": 7.0, "formation_energy_with_spin_orbit_eV_per_atom": -3.382, "band_gap_with_spin_orbit_eV": 0.28, "dimensions_of_bonding": 3, "is_polar": true, "nearest_neighbours_Å": {"Si–O": 1.62, "Th–O": 2.31, "Eu–O": 2.44}, "neighbours": {"Eu": "6 O (2 at 2.44, 2 at 2.46 and 2 at 2.65 Å) [2 more O at 3.42 Å]", "Th": "6 O (2 at 2.31 and 4 at 2.33 Å) [ThO₆ octahedron, angles 81 to 112°]", "Si": "4 O (1 at 1.62, 2 at 1.63 and 1 at 1.65 Å) [SiO₄ tetrahedron, angles 106 to 112°]", "O1": "2 Si at 1.65 Å (160° apart)", "O2, O3 and O4": "1 Si at 1.62 to 1.63 Å, 1 Th at 2.31 to 2.33 Å and 1 Eu at 2.44 to 2.65 Å"}, "shortest_distances_of_other_pairs_Å": {"Si–Si": 3.25, "Eu–Si": 3.56, "Th–Si": 3.6, "Eu–Th": 3.69}, "lowest_mixture_of_other_formulas": [{"formula": "ThSiO4", "space_group": "I4_1/amd", "share_of_atoms": 0.545, "formation_energy_eV_per_atom": -3.627, "structure_is_from": "the Materials Project"}, {"formula": "EuSiO3", "space_group": "C2/c", "share_of_atoms": 0.455, "formation_energy_eV_per_atom": -3.201, "structure_is_by_analogy": true}], "energy_above_that_mixture_meV_per_atom": 52}, "notes_on_the_results": {"notes": ["The lowest orders that were compared lie within 1 meV per magnetic atom of each other, so in this method the crystal would order only below about 10 K, if at all, unless other pairs of spins couple more strongly.", "Through its 6 O, Eu shares edges with 3 Th, and corners with 6 Si. Through its 6 O, Th shares edges with 3 Eu, and corners with 6 Si. Through its 4 O, Si shares corners with 3 Eu, 3 Th and 1 Si (Si–O–Si 160°).", "The formation energy is relative to distorted bcc Eu (antiferromagnetic in r²SCAN), fcc Th, diamond Si and O₂ molecules.", "The magnetic order is undecided, since the lowest states are too close to rank with confidence.", "The band gap is indirect, from the zone-boundary point k = (0, 1, 0.5) to Γ. Both edges of the gap belong to the majority spin. The least direct gap within one spin lies at Γ. r²SCAN puts europium's filled 4f states too high, so the real gap may be much wider than r²SCAN's. Here k is in the reciprocal axes of the conventional cell."]}, "run_times": {"relaxation_and_ground_state": ["The learned potential PET-OMat, first guess at the structure, which DFT may not use (11 atoms): 9 s on 4 vCPUs (AMD EPYC).", "Our DFT code, r²SCAN single point, 3 runs (11 atoms, spin-polarised): from 34 s (75 k-points) to 38 s (128 k-points, light settings) on 4 vCPUs (Intel Xeon), summing to 1.8 min.", "Our DFT code, r²SCAN single point, 7 runs (spin-polarised): from 12 s (22 atoms, 60 k-points, light settings) to 20 s (22 atoms, 64 k-points, light settings) on 16 vCPUs, summing to 1.8 min.", "Our DFT code, r²SCAN relaxation (11 atoms, 120 k-points, spin-polarised, 5 steps): 9 s on 16 vCPUs (AMD EPYC).", "Our DFT code, r²SCAN single point with band energies, 2 runs (11 atoms, 256 k-points, spin-polarised): 26 s (bands at 23 k-points) and 30 s (bands at 222 k-points) on 16 vCPUs (Intel Xeon).", "Our DFT code, r²SCAN single point with band energies (11 atoms, 80 k-points, bands at 14 k-points, spin-polarised): 36 s on 4 vCPUs (Intel Xeon).", "Our DFT code, r²SCAN+SOC single point with band energies, 2 runs (11 atoms, 80 k-points): 12 s (bands at 14 k-points) and 49 s (with a search for the band edges over many further k-points) on 16 vCPUs.", "Together these used 73 vCPU-minutes."]}}